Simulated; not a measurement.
{"formula": "Ti2RuS4", "space_group": "C2/m", "property": "optical response and colour of a metal", "method": {"name": "r²SCAN", "program": "dft", "known_error": "In our tests on 21 metals, its reflectance near 633 nm missed the measured one by 4 percentage points in the median, but by 19 to 28 in copper, TiN and AuAl₂, and in an earlier test by 38 in VN."}, "notes": ["The spectrum is that of independent particles, without local fields or spin–orbit coupling. The free electrons' damping isn't calculated, but taken as 0.1 eV. The transitions between bands are smeared by 0.1 eV, and their lifetimes, which would smooth peaks and dips, are left out.", "A reflectance is a flat surface's at normal incidence, and the colour is that of its mirror reflection in daylight. They and ε are means over polarisations. The film is free-standing and has that mean ε, and the sunlight is AM1.5G. The sphere is far smaller than the wavelength, and a value for a range is a mean over photon energy.", "The lowest plasmon is taken as the first energy at which ε₁ rises through zero with an ε₂ under 2, or under 5 if that zero is sharp. The strongest peak of energy loss can lie far higher. Over 8 eV ε₁ often grazes zero, so the plasmon can be many eV wide, and another zero could have counted. Its energy hasn't been tested against measurement."], "structure": {"cell": {"a": 12.64, "b": 3.449, "c": 5.873, "beta": 117.05}, "sites": [["Ti", "4i", 0.2565, 0, 0.2684], ["Ru", "2a", 0, 0, 0], ["S", "4i", 0.1173, 0, 0.4519], ["S", "4i", 0.3764, 0, 0.0382]], "relaxed_in": "r²SCAN", "starting_structure": "a calculated one from the Open Quantum Materials Database"}, "values": {"unscreened_plasma_energy_of_free_electrons_eV": 2.79, "least_unscreened_plasma_energy_over_polarisations_eV": 2.28, "polarisation_of_plasmon_and_onset": "in the direction in which the crystal conducts best", "lowest_plasmon_eV": 8.57, "interband_onset_eV": null, "reflectance_percent": {"450 nm": 36, "550 nm": 40, "633 nm": 42, "650 nm": 42}, "permittivity_at_633_nm": {"ε1": 2.8, "ε2": 12}, "interband_ε2": {"0.5 eV": 46, "0.75 eV": 38, "1 eV": 26, "1.25 eV": 22, "1.5 eV": 15, "2 eV": 12, "3 eV": 9.6, "5 eV": 7.8}, "colour_CIELAB": {"L*": 70, "a*": 2, "b*": 5, "C*": 5}, "sunlight_absorbed_by_an_opaque_piece_percent": 52, "daylight_through_a_10_nm_film_percent": 38, "width_of_hyperbolic_range_eV": 0.0, "absorption_of_a_small_sphere_in_water_um2_per_um3": {"400 to 700 nm": 18, "700 to 1350 nm": 8.2}, "mean_interband_ε2_from_800_to_2500_nm": 28}, "ground_state": {"method": "r²SCAN", "program": "dft", "energy_above_hull_meV_per_atom": 38, "magnetic_order": "none"}, "notes_on_the_results": {"notes": ["The free electrons' plasma energy is 2.79 eV (3.1 along b, 3.0 at 10° from a and 2.3 at 17° from c). The plasmon is given for light polarised in the direction in which the crystal conducts best. That polarisation's ε₁ first rises through zero at 1.57 eV, but with an ε₂ of 11 that is too damped to count as a plasmon. The lowest zero that is sharp, or has little loss, is the plasmon at 8.57 eV.", "Up to 8 eV, the mean ε₂ of the transitions between bands has a local peak of 10 at 3.9 eV. For light polarised in the direction in which the crystal conducts best, the ε₂ of the transitions between bands is already over 1 at 0.3 eV, the lowest energy that is looked at, so no onset is given. A clear window, in which it stays under 1 just above the plasmon, is looked for only where the plasmon lies under 5 eV.", "At 633 nm, depending on the polarisation, the reflectance runs from 39 to 45%, a contrast of 6 points.", "The absorption of a small sphere of it in water has no strong, clear peak between 0.5 and 5 eV, but rises to 46 μm² per μm³ by 5 eV. The sphere's plasmon needs ε₁ near −3.5 and a small ε₂.", "From 6.69 eV to 7.75 eV, ε₁ is negative for one polarisation and positive for another, and that is the widest of several such stretches. But to count as hyperbolic it has to be larger in size than ε₂ in both, and no such range is 0.05 eV wide. Within that stretch it comes nearest at 7.44 eV, where ε is −0.73 + 5.5i along b and 0.85 + 5.6i along c."]}, "run_times": {"this_property": ["r²SCAN single point with independent-particle optics (7 atoms, 512 k-points, 256-point k-mesh for the optics, 84 bands, k·p interpolation between the k-points): 56 s on 4 vCPUs (AMD EPYC)."]}}